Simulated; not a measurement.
{"formula": "NaAlCrF6", "space_group": "Imma", "property": "magnetocrystalline anisotropy and orbital moments", "method": {"name": "r²SCAN with spin–orbit coupling, in the projected form, by second variation, without the spins' canting", "program": "dft", "known_error": "Our tests hardly cover such a crystal, and so don't give its error. r²SCAN has no unique form for spins that can tilt. On 60 random magnets with small cells, in the DFT code but with older PAW data and coarser k-meshes, the spin–orbit part in its multicollinear form, which we trust less, differed from the projected form's by a median of 21%, and had the other sign for 6."}, "notes": ["These values belong to the calculated collinear order, which may well not be the real one, and another order would have others.", "The anisotropy is for 0 K, and includes the dipolar energy. We haven't tested the orbital moments against measurements.", "The remaining notes are on the crystal's structure and ground state.", "In our tests on five chlorides and bromides, the gap in r²SCAN with a U was up to 1.5 eV too narrow. We have tested no fluoride, whose gap may be several eV too narrow.", "r²SCAN+U can choose the wrong magnetic order, or give one to a crystal that really has none."], "caution": "Some of these results are doubtful; see the notes after them.", "values": {"anisotropy_constant_MJ_per_m3": 0.07, "anisotropy_energy_meV_per_magnetic_atom": 0.049, "easy_axis": "c", "hard_axis": "b", "direction_is_clear_of_the_known_error": false, "spin_magnetisation_T": 0.41, "orbital_moments_μB": {"spins along c": {"Cr": -0.025}, "spins along a": {"Cr": -0.022}}}, "structure": {"cell": {"a": 6.903, "b": 6.735, "c": 9.8}, "sites": [["Na", "4e", 0, 0.25, 0.5543], ["Cr", "4a", 0, 0, 0], ["Al", "4c", 0.25, 0.25, 0.25], ["F", "4e", 0, 0.25, 0.2046], ["F", "4e", 0, 0.25, 0.9025], ["F", "16j", 0.2834, 0.0643, 0.1208]], "relaxed_in": "r²SCAN+U (U = 1 eV on Cr)", "starting_structure": "a guess, made by putting other elements into a known structure and scaling its cell"}, "ground_state": {"method": "r²SCAN+U", "program": "dft", "energy_above_hull_meV_per_atom": 89, "magnetic_order": "ferromagnetic", "kind_of_order_is_decided_in_this_method": false}, "notes_on_the_results": {"notes": ["These values may be far off, even in sign, since it is an insulator whose Cr has 4 of one spin's d orbitals, and none of the other's, over 80% full.", "Spin–orbit coupling is added to the collinear state by second variation. In r²SCAN the spin moments within atomic spheres are Cr 3.10 μB. This calculation leaves out the U, so its moments and gap differ from the ground state's. Without spin–orbit coupling, and on a rough k-mesh, the gap is about 1.6 eV.", "The easiest direction comes out as c. Spins along a cost 0.049 meV per magnetic atom more, and along b, the hardest, 0.241. The barrier between the first two is K = 0.070 MJ/m³. K is less than semilocal functionals usually miss by in an insulator, so which direction is easier isn't settled.", "In meV per magnetic atom, the energy along a less that along c is made of +0.044 from spin–orbit coupling in second variation and +0.005 from the dipolar fields between the atoms (without a sample's shape). Half the change in each element's spin–orbit energy is Na +0.000, Cr +0.045, Al +0.000, F −0.001. That splits what two elements cause together equally between them, and would add up to the first part if second order were exact.", "Orbital moments are means over a site's atoms, projected on orthogonalised (Löwdin) atomic orbitals, in second variation, and positive where parallel to the atom's spin.", "The anisotropy field 2|K|/M would be 0.43 T and the hardness 0.72, but no field, magnetic hardness or energy product is given as a value, since K's sign isn't settled.", "The dipolar part is summed over the spin density of the run without spin–orbit coupling. It leaves out each atom's field on itself, taking an atom to be all the points that lie nearest to it. With touching spheres as the atoms, it would be +0.013 meV per magnetic atom, in place of +0.005.", "In its projected form, r²SCAN sees the spin density only along the direction that is being tested, so a tilt of the spins away from that direction has no exchange field. Symmetry lets the spins cant when they lie along some of these directions. The projected form leaves out the energy of that canting, which can exceed the whole anisotropy, and reverse its sign. Second variation in the multicollinear form, which includes canting but can also give an ion a false anisotropy, above all one of spin ½, would make the whole energy along a less that along c +0.036 meV per magnetic atom, in place of +0.049.", "The finest k-mesh has 384 points, with a smearing of 0.05 eV. The directions are compared by their free energies at that smearing. The PAW data and the cutoff, of 627 eV, are the defaults of the DFT code.", "The remaining notes are on the crystal's structure and ground state.", "The crystal's relaxation moved far from the starting structure.", "The lowest calculated mixture of competing phases rests on the fitted energy of Cr, with which that metal's compounds are usually off by 0.1 eV for each of its atoms, and seldom by over 0.3. Alloys and other metal-rich compounds of Cr are left out in r²SCAN+U, and one of them might lower the mixture.", "The magnetic order is undecided, since the lowest states are too close to rank with confidence.", "The gap depends on the order: in r²SCAN+U and on the same k-points, another state, with opposed spins and no net moment, has a gap that is 0.13 eV wider."]}, "run_times": {"this_property": ["r²SCAN single point (18 atoms, 48 k-points, spin-polarised): 15 s on 4 vCPUs (Intel Xeon).", "NumPy and SciPy, dipolar sum over the spin density: 13 s on 4 vCPUs (Intel Xeon).", "r²SCAN single point with force-theorem magnetic anisotropy, continued from the converged state, 2 runs (18 atoms, 48 k-points, 384-point k-mesh for the non-self-consistent bands, spin-polarised): 2.1 to 3.0 min each on 4 vCPUs (Intel Xeon).", "Together these used 22 vCPU-minutes."]}}